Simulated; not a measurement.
{"formula": "(Cl3)(AsF6)", "space_group": "P2_1/c", "property": "band gap", "method": {"name": "HSE06, without phonons or spin–orbit coupling, but for the values that name the coupling", "program": "dft", "known_error": ""}, "notes": ["Coordinates of k are in the reciprocal axes of the conventional cell."], "caution": "The crystal's structure or ground state is in some doubt; see the notes after the results.", "structure": {"cell": {"a": 7.02, "b": 10.661, "c": 11.118, "beta": 125.1}, "sites": [["As", "4e", 0.1383, 0.213, 0.3217], ["Cl", "4e", 0.2469, 0.5921, 0.5576], ["Cl", "4e", 0.301, 0.535, 0.1646], ["Cl", "4e", 0.4317, 0.5792, 0.7762], ["F", "4e", 0.0089, 0.5813, 0.2896], ["F", "4e", -0.0166, 0.6789, 0.0808], ["F", "4e", 0.103, 0.6953, 0.7992], ["F", "4e", 0.2821, 0.1607, 0.9348], ["F", "4e", 0.2562, 0.2608, 0.7241], ["F", "4e", 0.3718, 0.1149, 0.4425]], "relaxed_in": "r²SCAN+rVV10", "starting_structure": "a calculated one from the Materials Cloud three-dimensional crystals database, as copied in the data set Massive Atomic Diversity"}, "values": {"band_gap_eV": 3.91, "gap_type": "direct", "valence_top_at": "zone-boundary point k = (0.5, 0, 0)", "conduction_bottom_at": "zone-boundary point k = (0.5, 0, 0)", "least_direct_gap_eV": 3.91, "band_gap_with_spin_orbit_eV": 3.91}, "ground_state": {"method": "r²SCAN+rVV10", "program": "dft", "energy_above_hull_meV_per_atom": 0, "band_gap_eV": 2.63, "magnetic_order": "none"}, "notes_on_the_results": {"notes": ["Spin–orbit coupling doesn't change the gap in r²SCAN on this structure, and so is taken not to change HSE06's.", "The remaining notes are on the crystal's structure and ground state.", "The crystal's relaxation moved far from the starting structure."]}, "run_times": {"this_property": ["HSE06 single point with band energies (40 atoms, 16 k-points, bands at 5 k-points): 81 s on 32 vCPUs (Intel Xeon).", "r²SCAN single point (40 atoms, 16 k-points): 35 s on 4 vCPUs (Intel Xeon).", "r²SCAN single point (40 atoms, 60 k-points): 30 s on 16 vCPUs (Intel Xeon).", "r²SCAN single point with band energies, 3 runs (40 atoms, 16 k-points): from 18 s (bands at 10 k-points) to 56 s (bands at 69 k-points) on 16 vCPUs (Intel Xeon), summing to 1.7 min.", "r²SCAN+SOC single point with band energies (40 atoms, 16 k-points, with a search for the band edges over many further k-points): 47 s on 16 vCPUs (Intel Xeon).", "Together these used 93 vCPU-minutes.", "Of these, the runs added for a study of the band edges with spin–orbit coupling (methods run: r²SCAN, r²SCAN+SOC) used 50 vCPU-minutes.", "A calculation may also rest on runs that weren't added for it."]}}